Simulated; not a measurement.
{"formula": "Ag2AuGeSe4", "space_group": "I-4", "property": "electric field gradients and quadrupole couplings", "method": {"name": "r²SCAN+rVV10", "program": "dft", "known_error": "These runs use's own PAW data, which differ from the ground state's."}, "notes": ["The gradients are for atoms at rest. Vzz is the tensor's principal value of largest size. A coupling is the size of eQVzz/h, for the isotope's tabulated quadrupole moment Q (Stone, IAEA, INDC(NDS)-0833, 2021). A site's number counts its element's sites in the structure's order.", "Spin–orbit coupling is left out, which can move the gradients at and beside Au. In our tests it moved some heavy elements' by next to nothing, and Bi's in Bi₂Se₃ by over half."], "caution": "Some of these results are doubtful; see the notes after them.", "values": {"sites": {"Ag1": {"Vzz_1e21_V_per_m2": -1.36, "asymmetry": 0.0}, "Ag2": {"Vzz_1e21_V_per_m2": 5.34, "asymmetry": 0.0}, "Au": {"Vzz_1e21_V_per_m2": -3.68, "asymmetry": 0.0, "Vzz_axis": "along c", "isotope": "197Au", "quadrupole_coupling_size_MHz": 48.7, "highest_NQR_line_MHz": 24.4}, "Ge": {"Vzz_1e21_V_per_m2": 0.06, "asymmetry": 0.0, "isotope": "73Ge", "quadrupole_coupling_size_MHz": 0.304, "highest_NQR_line_MHz": 0.051}, "Se": {"Vzz_1e21_V_per_m2": 26.0, "asymmetry": 0.39}}}, "structure": {"cell": {"a": 5.883, "c": 11.592}, "sites": [["Ag", "2a", 0, 0, 0], ["Ag", "2c", 0, 0.5, 0.25], ["Au", "2b", 0, 0, 0.5], ["Ge", "2d", 0, 0.5, 0.75], ["Se", "8g", 0.231, 0.2638, 0.6302]], "relaxed_in": "r²SCAN+rVV10", "starting_structure": "a calculated one from the Alexandria database"}, "ground_state": {"method": "r²SCAN+rVV10", "program": "dft", "energy_above_hull_meV_per_atom": 92, "magnetic_order": "none"}, "notes_on_the_results": {"notes": ["By Löwdin's projections in the DFT code, Au's d orbitals hold 9.69 electrons, and dxy + dx²−y² − (dxz + dyz)/2 − dz² is +0.01, with z along the axis of Vzz. These counts move charge from anions to cations, so they compare only between sites with like neighbours, and to about 0.03 electron. A positive imbalance makes Vzz more positive, but uneven p orbitals, which aren't counted, often outweigh it.", "The gradient at Au is less sure than the known error says. Those of linear gold(I) were 11 to 38% too small, and those of square-planar gold(III) up to 1.9 mm/s off, most of all where the measured one is near zero.", "At Ag1, Ag2, Ge and Se, a coarser mesh of k-points may change the gradient by up to a quarter, or by 0.04 × 10²¹ V/m² where it is small."]}, "run_times": {"this_property": ["r²SCAN+rVV10 single point with electric field gradients (8 atoms, 2,000 k-points): 3.1 min on 4 vCPUs (Intel Xeon).", "r²SCAN+rVV10 single point with electric field gradients on a coarser k-mesh as a check (8 atoms, 972 k-points): 2.8 min on 4 vCPUs (Intel Xeon).", "r²SCAN+rVV10 single point (8 atoms, 432 k-points): 55 s on 4 vCPUs (AMD EPYC).", "Together these used 27 vCPU-minutes."]}}